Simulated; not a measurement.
{"formula": "CoVSe3", "space_group": "Ama2", "property": "relaxed structure and formation energy", "method": {"name": "r²SCAN+rVV10", "program": "dft", "known_error": "On layered crystals in our tests, it missed measured formation enthalpies by 0.08 eV per atom and volumes by 1.9% on average. Its competing phases and elements may have used any of our builds. Put on one zero, their energies agreed within 0.13 meV per atom in nine of ten, but about one magnetic run in fifty ended in another state."}, "notes": ["A learned potential took the relaxation's first steps, and DFT finished it. No distortion of lower symmetry was looked for, except any that an order of spins or orbitals brings, so the crystal may be unstable against one.", "The hull is built from a list of measured and predicted phases of these elements, in the same method. Most of those were relaxed by a learned potential and then loosely by DFT, which in a few left the potential's cell as it was.", "In our tests the cohesive energies of 22 transition metals missed by 0.4 eV per atom on average, and a compound carries its elements' errors in proportion.", "A label such as Se1 counts that element's sites, in the structure's order.", "The formation energy is relative to ferromagnetic fcc Co (lower in r²SCAN+rVV10 than its usual form), bcc V and trigonal Se.", "Our list of phases has no other structure of this formula, so none was compared.", "Its gap is called direct or indirect in the zone of the magnetic cell, which is twice as large as the crystal's primitive cell and folds its bands.", "r²SCAN's large moments can open a gap in a chalcogenide or pnictide of Fe, Co or Ni that is really a metal, as FeSe is, though a real gap may also be over twice as wide.", "r²SCAN+rVV10 can choose the wrong magnetic order, or give one to a crystal that really has none."], "caution": "Some of these results are doubtful; see the notes after them.", "values": {"formation_energy_eV_per_atom": -0.534, "energy_above_hull_meV_per_atom": 148, "cohesive_energy_eV_per_atom": 4.14, "band_gap_eV": 0.18, "gap_is_direct": false, "least_direct_gap_eV": 0.28, "density_g_per_cm3": 5.22, "volume_Å3_per_atom": 22.05, "magnetic_order": "antiferromagnetic", "kind_of_order_is_decided_in_this_method": true, "net_moment_μB_per_formula_unit": 0.0, "dimensions_of_bonding": 2, "is_polar": true, "nearest_neighbours_Å": {"Co–Se": 2.29, "V–Se": 2.41}, "neighbours": {"Co": "4 Se (1 at 2.29, 2 at 2.32 and 1 at 2.33 Å) and 2 V at 2.81 Å [CoSe₄ tetrahedron, angles 101 to 116°]", "V": "6 Se at 2.41 to 2.72 Å and 2 Co at 2.81 Å [VSe₆ octahedron, uneven bonds, angles 84 to 103°]", "Se1": "1 Co at 2.29 Å and 2 V at 2.52 Å", "Se2": "1 Co at 2.33 Å and 3 V (2 at 2.50 and 1 at 2.72 Å)", "Se3": "2 Co at 2.32 Å and 1 V at 2.41 Å"}, "shortest_distances_of_other_pairs_Å": {"Co–Co": 3.58, "V–V": 3.58}, "lowest_mixture_of_other_formulas": [{"formula": "V3Se4", "space_group": "C2/m", "share_of_atoms": 0.467, "formation_energy_eV_per_atom": -1.055, "structure_is_from": "the Materials Project"}, {"formula": "CoSe2", "space_group": "Pnnm", "share_of_atoms": 0.3, "formation_energy_eV_per_atom": -0.363, "structure_is_from": "the Materials Project"}, {"formula": "Co3Se4", "space_group": "Fd-3m", "share_of_atoms": 0.233, "formation_energy_eV_per_atom": -0.346, "structure_is_from": "the Materials Project"}], "energy_above_that_mixture_meV_per_atom": 148}, "structure": {"cell": {"a": 3.577, "b": 21.245, "c": 5.803}, "sites": [["Co", "4b", 0.25, 0.1323, 0], ["V", "4b", 0.25, 0.3299, 0.1521], ["Se", "4b", 0.25, 0.1255, 0.3941], ["Se", "4b", 0.25, 0.2334, 0.845], ["Se", "4b", 0.25, 0.4268, 0.3669]], "relaxed_in": "r²SCAN+rVV10", "before_relaxation": {"source": "a calculated one from the Alexandria database", "space_group": "Ama2", "cell": {"a": 3.421, "b": 22.426, "c": 5.767}, "sites": [["Co", "4b", 0.25, 0.1334, 0], ["V", "4b", 0.25, 0.3286, 0.1721], ["Se", "4b", 0.25, 0.1353, 0.3914], ["Se", "4b", 0.25, 0.2307, 0.8824], ["Se", "4b", 0.25, 0.4242, 0.3712]]}}, "notes_on_the_results": {"notes": ["Through its 4 Se, Co shares edges with 2 V, and corners with 2 Co (Co–Se–Co 101°) and 3 V. Through its 6 Se, V shares edges with 2 Co and 2 V, and corners with 3 Co and 4 V (V–Se–V 134°).", "The strongest bonds, judged by their lengths, form layers, and the shortest contact between those is Se–Se at 3.59 Å.", "In its magnetic order, a distortion strains the crystal by up to 0.6% and shifts atoms by up to 0.04 Å, which is averaged out in the structure that is given."]}, "run_times": {"relaxation_and_ground_state": ["The learned potential PET-OMat, first guess at the structure, which DFT may not use (10 atoms): 11 s on 4 vCPUs (AMD EPYC).", "r²SCAN+rVV10 single point (10 atoms, 40 k-points, spin-polarised): 4.7 min on 4 vCPUs (AMD EPYC).", "r²SCAN+rVV10 relaxation, 7 runs (spin-polarised): from 40 s (10 atoms, 180 k-points, 7 steps) to 67 s (20 atoms, 216 k-points, 2 steps) on 16 vCPUs (AMD EPYC), summing to 6.0 min.", "r²SCAN+rVV10 single point, 5 runs (10 atoms, 144 k-points, light settings): from 9 s to 34 s (spin-polarised) on 4 vCPUs (AMD EPYC), summing to 2.0 min.", "r²SCAN+rVV10 single point, 26 runs (spin-polarised, light settings): from 10 s to 34 s (both of those: 20 atoms, 72 k-points) on 16 vCPUs (AMD EPYC), summing to 8.5 min.", "r²SCAN+rVV10 single point with band energies, 3 runs (20 atoms, 216 k-points, spin-polarised): from 55 s (bands at 11 k-points) to 2.7 min (bands at 110 k-points) on 16 vCPUs (AMD EPYC), summing to 5.2 min.", "Together these used 5.7 vCPU-hours."]}}